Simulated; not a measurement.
{"formula": "ZnCoSi2O6", "space_group": "C2/c", "property": "relaxed structure and formation energy", "method": {"name": "r²SCAN+U (U = 2.3 eV on Co)", "program": "dft", "known_error": "On oxides and halides with a U in our tests, it missed measured formation enthalpies by 0.03 eV per atom and volumes by 1% on average. Its competing phases and elements may have used any of our builds. Put on one zero, their energies agreed within 0.13 meV per atom in nine of ten, but about one magnetic run in fifty ended in another state."}, "notes": ["A learned potential took the relaxation's first steps, and DFT finished it. No distortion of lower symmetry was looked for, except any that an order of spins or orbitals brings, so the crystal may be unstable against one.", "The hull is built from a list of measured and predicted phases of these elements, in the same method. Most of those were relaxed by a learned potential and then loosely by DFT, which in a few left the potential's cell as it was.", "The energies of the metals with a U, and of O₂, F₂ and Cl₂, each have a shift that is fitted to measured formation enthalpies.", "A label such as O1 counts that element's sites, in the structure's order.", "The formation energy is relative to hcp Zn, Co's fitted energy, diamond Si and O₂'s fitted energy.", "Our list of phases has no other structure of this formula, so none was compared.", "The relaxed crystal is itself among the listed phases, one from the Materials Project.", "Its gap is called direct or indirect in the zone of the magnetic cell, which is twice as large as the crystal's primitive cell and folds its bands.", "In our tests on oxides, the gap in r²SCAN with a U missed measured ones by 0.5 eV on average, and was about as often too wide as too narrow.", "r²SCAN+U can choose the wrong magnetic order, or give one to a crystal that really has none."], "caution": "Some of these results are doubtful; see the notes after them.", "values": {"formation_energy_eV_per_atom": -2.471, "energy_above_hull_meV_per_atom": 12, "band_gap_eV": 3.72, "gap_is_direct": true, "least_direct_gap_eV": 3.72, "density_g_per_cm3": 4.16, "volume_Å3_per_atom": 11.03, "magnetic_order": "antiferromagnetic", "kind_of_order_is_decided_in_this_method": true, "net_moment_μB_per_formula_unit": 0.0, "dimensions_of_bonding": 3, "is_polar": false, "nearest_neighbours_Å": {"Si–O": 1.61, "Zn–O": 1.92, "Co–O": 2.04}, "neighbours": {"Zn": "4 O (2 at 1.92 and 2 at 2.03 Å) [ZnO₄, with angles of 91, 94, 98 and 167°]", "Co": "6 O (2 at 2.04, 2 at 2.11 and 2 at 2.26 Å) [CoO₆ octahedron, uneven bonds, angles 82 to 101°]", "Si": "4 O (1 at 1.61, 2 at 1.63 and 1 at 1.64 Å) [SiO₄ tetrahedron, angles 107 to 116°]", "O1": "1 Si at 1.61 Å, 1 Zn at 1.92 Å and 1 Co at 2.11 Å", "O2": "1 Si at 1.63 Å, 1 Zn at 2.03 Å and 2 Co at 2.04 and 2.26 Å", "O3": "2 Si at 1.63 and 1.64 Å (140° apart)"}, "shortest_distances_of_other_pairs_Å": {"Zn–Co": 2.92, "Zn–Si": 3.06, "Si–Si": 3.07, "Co–Co": 3.24, "Co–Si": 3.25}, "lowest_mixture_of_other_formulas": [{"formula": "Co2SiO4", "space_group": "Pnma", "share_of_atoms": 0.35, "formation_energy_eV_per_atom": -2.073}, {"formula": "Zn2SiO4", "space_group": "R-3", "share_of_atoms": 0.35, "formation_energy_eV_per_atom": -2.347, "structure_is_from": "the Materials Project"}, {"formula": "SiO2", "space_group": "P3_221", "share_of_atoms": 0.3, "formation_energy_eV_per_atom": -3.12, "structure_is_from": "the Materials Project"}], "energy_above_that_mixture_meV_per_atom": 12}, "structure": {"cell": {"a": 9.753, "b": 9.132, "c": 5.304, "beta": 111.01}, "sites": [["Zn", "4e", 0, 0.2357, 0.25], ["Co", "4e", 0, 0.8981, 0.25], ["Si", "8f", 0.1961, 0.4154, 0.7298], ["O", "8f", 0.1201, 0.259, 0.6241], ["O", "8f", 0.1246, 0.084, 0.1514], ["O", "8f", 0.1427, 0.4732, 0.9709]], "relaxed_in": "r²SCAN+U (U = 2.3 eV on Co)", "before_relaxation": {"source": "a calculated one from the Materials Project", "space_group": "C2/c", "cell": {"a": 9.968, "b": 9.307, "c": 5.387, "beta": 112.25}, "sites": [["Zn", "4e", 0, 0.2294, 0.25], ["Co", "4e", 0, 0.8913, 0.25], ["Si", "8f", 0.1963, 0.4163, 0.728], ["O", "8f", 0.1201, 0.2606, 0.6261], ["O", "8f", 0.1247, 0.0837, 0.1459], ["O", "8f", 0.1435, 0.4773, 0.9634]]}}, "notes_on_the_results": {"notes": ["Through its 4 O, Zn shares edges with 3 Co, and corners with 4 Si. Through its 6 O, Co shares edges with 3 Zn and 2 Co, and corners with 6 Si. Through its 4 O, Si shares corners with 2 Zn, 3 Co and 2 Si (Si–O–Si 140°).", "Occupations of the d shells' natural orbitals, out of 1 for each spin, with U = 2.3 eV on Co: Co, majority 1.00 × 4, 0.99 and minority 1.00, 0.99, 0.12, 0.09, 0.03.", "The electrons with a U may settle in several states, and this is the lowest that a search found in this cell. The orbitals with a U have less symmetry than the starting structure, and the atoms were free to follow."]}, "run_times": {"relaxation_and_ground_state": ["The learned potential PET-OMat, first guess at the structure, which DFT may not use (20 atoms): 7 s on 4 vCPUs (AMD EPYC).", "r²SCAN+U single point, 11 runs: from 14 s (20 atoms, 45 k-points, light settings) to 56 s (40 atoms, 12 k-points, spin-polarised, light settings) on 4 vCPUs, summing to 6.8 min.", "r²SCAN+U single point, 9 runs (spin-polarised, light settings): from 14 s (20 atoms, 45 k-points) to 22 s (40 atoms, 30 k-points) on 16 vCPUs (AMD EPYC), summing to 2.5 min.", "r²SCAN+U search for the lowest filling of the orbitals, 2 runs (spin-polarised, light settings): 86 s (40 atoms, 6 k-points) and 2.9 min (20 atoms, 12 k-points) on 4 vCPUs (Intel Xeon 6975P-C).", "r²SCAN+U relaxation, 3 runs (20 atoms, spin-polarised): from 63 s (45 k-points, 6 steps) to 1.7 min (45 k-points, 5 steps) on 4 vCPUs, summing to 4.4 min.", "r²SCAN+U relaxation, 2 runs (spin-polarised, 2 steps): 23 s (20 atoms, 175 k-points) and 73 s (40 atoms, 80 k-points) on 16 vCPUs.", "r²SCAN+U single point with band energies (40 atoms, 80 k-points, bands at 66 k-points, spin-polarised): 70 s on 16 vCPUs (Intel Xeon 6975P-C).", "r²SCAN+U single point with band energies (40 atoms, 80 k-points, bands at 32 k-points, spin-polarised): 3.3 min on 4 vCPUs (Intel Xeon 6975P-C).", "Together these used 2.7 vCPU-hours."]}}